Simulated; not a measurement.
{"material": "amorphous Ti₀.₅Zr₀.₅O₁.₄₅N₀.₃₆ on GaN", "family": "amorphous insulators on GaN and silicon carbide", "design": {"channel": "GaN", "host": "Zr", "guest": "Ti", "share": 0.5, "nitrogen": 0.2}, "what": "one cell of amorphous Ti₀.₅Zr₀.₅O₁.₄₅N₀.₃₆", "formula": "Ti19Zr19N14O55", "method": "Quenched from the melt with the learned potential PET-MAD, which also gave the vibrations, and relaxed with its cell in r²SCAN (our DFT code). The gap with vibrations is from one snapshot, so its difference from the gap at rest is noisy. A gap is at Γ. It passes over one filled level for every 20 anions, and up to as many empty ones that are spread over fewer than ten atoms. The optical permittivity is from r²SCAN in VASP.", "check_against_measurements": {"summary": "Barriers for holes were compared with 18 photoemission values from three groups, mostly of simple oxides on GaN. A change of insulator within one group's values was 0.63 eV off, against 1.03 eV for predicting no change, but among the metal oxides alone it was hardly better than predicting no change. Barriers for electrons failed the same check (1.6 eV off, no better than no change), and oxynitrides, the interface's own dipole and the other properties are unchecked.", "properties": {"barrier for holes": {"bar": "missed, with an error in a change of 0.63 eV, where 0.5 was allowed and predicting no change gives 1.03", "least_change_taken_as_resolved": "0.65 eV"}}, "failed": {"barrier for electrons": "an error in a change of 1.63 eV, against a bar of 0.50 and 1.60 for predicting no change"}}, "known_limit": "Against 12 measured cases on GaN and SiC, ten of this method's conduction edges were within about 0.8 eV, as often high as low. MgO's was about 3 eV too low, and that of an oxide of Al and Ti 1.5 eV too high. So a change in the barrier for electrons between insulators was no better than predicting none.", "caveats": ["By our own rule, a cell is partly crystallised if its cations' strongest Bragg peak is over half a perfect crystal's. Glassy ones have 0.15 to 0.4 of it, and some lie between.", "The hybrid's gaps of these glasses can miss those of real films by about 2 eV either way. Silica's is 9.9 eV against a measured 8.9 (Afanas'ev and Stesmans, 2000), and MgO's barriers on GaN are 2.3 eV for holes and 0.1 for electrons, against a measured 1.2 and 2.8 (Supardan and colleagues, 2019)."], "quench_ps": 14.1, "partly_crystallised": false, "density_g_cm3": 4.557, "optical_permittivity_zz": 5.247, "gap_ev": {"r2scan": 2.86, "hse06": 3.852, "dielectric_dependent_pbe0": 4.102, "dielectric_dependent_pbe0_with_vibrations": 3.886}, "cations": {"Ti": {"anions_around": 5.632, "median_bond_angstrom": 1.957}, "Zr": {"anions_around": 6.263, "median_bond_angstrom": 2.156}}, "largest_force_left_ev_angstrom": 0.083, "structure_from_learned_potential": {"lattice_angstrom": [[10.995, 0.0, 0.0], [0.0, 10.995, 0.0], [0.0, 0.0, 10.995]], "sites_fractional": [["O", 0.3403, 0.8563, 0.3564], ["O", 0.8232, 0.9513, 0.9344], ["O", 0.1453, 0.32, 0.7968], ["O", 0.1711, 0.0056, 0.252], ["N", 0.9772, 0.4918, 0.6795], ["O", 0.2935, 0.8643, 0.1058], ["Zr", 0.1717, 0.8419, 0.9565], ["Zr", 0.1808, 0.4608, 0.2933], ["Zr", 0.4514, 0.8913, 0.0154], ["O", 0.389, 0.6681, 0.5329], ["Ti", 0.8992, 0.9033, 0.3295], ["O", 0.5603, 0.7957, 0.3219], ["N", 0.8346, 0.7474, 0.2885], ["Zr", 0.9688, 0.6468, 0.0647], ["Zr", 0.3145, 0.7248, 0.7012], ["O", 0.5419, 0.9656, 0.16], ["Ti", 0.528, 0.989, 0.6845], ["O", 0.6105, 0.4716, 0.9471], ["O", 0.7594, 0.3123, 0.3127], ["O", 0.1495, 0.6838, 0.6218], ["Ti", 0.4062, 0.6883, 0.3614], ["Ti", 0.19, 0.8473, 0.2497], ["Ti", 0.7524, 0.8119, 0.604], ["O", 0.0505, 0.8181, 0.3586], ["N", 0.5202, 0.3364, 0.1656], ["N", 0.1885, 0.3494, 0.1042], ["Ti", 0.6412, 0.2741, 0.6502], ["O", 0.6655, 0.677, 0.5586], ["O", 0.2606, 0.6449, 0.2929], ["N", 0.4883, 0.9885, 0.8638], ["Ti", 0.127, 0.5098, 0.6082], ["O", 0.2508, 0.5207, 0.7429], ["O", 0.9101, 0.9006, 0.6779], ["O", 0.2843, 0.1179, 0.7871], ["Zr", 0.6662, 0.7132, 0.1825], ["N", 0.8124, 0.6976, 0.7485], ["Ti", 0.4692, 0.6376, 0.914], ["N", 0.2961, 0.1569, 0.5538], ["O", 0.1657, 0.8723, 0.7571], ["Ti", 0.5198, 0.5472, 0.5853], ["N", 0.5388, 0.991, 0.4929], ["O", 0.4796, 0.6234, 0.2032], ["O", 0.1995, 0.2427, 0.3331], ["Zr", 0.8123, 0.5559, 0.607], ["Zr", 0.3069, 0.2976, 0.6941], ["Ti", 0.4822, 0.9474, 0.3366], ["Ti", 0.0117, 0.3536, 0.0794], ["O", 0.1951, 0.3566, 0.5505], ["O", 0.0557, 0.5042, 0.9798], ["O", 0.915, 0.7089, 0.5381], ["Zr", 0.7341, 0.8067, 0.8829], ["O", 0.98, 0.3422, 0.2583], ["Ti", 0.1332, 0.1909, 0.4883], ["Zr", 0.3943, 0.2555, 0.4194], ["O", 0.5756, 0.2245, 0.9621], ["O", 0.3706, 0.1199, 0.0491], ["O", 0.3583, 0.4181, 0.3313], ["O", 0.3711, 0.3207, 0.8769], ["N", 0.3753, 0.5234, 0.9994], ["O", 0.8522, 0.5231, 0.4201], ["O", 0.6897, 0.5382, 0.2255], ["O", 0.9978, 0.2397, 0.5801], ["Zr", 0.8765, 0.1695, 0.2531], ["Ti", 0.529, 0.4803, 0.2618], ["O", 0.7619, 0.3231, 0.7811], ["O", 0.0172, 0.5693, 0.2286], ["O", 0.0854, 0.781, 0.118], ["O", 0.8022, 0.7094, 0.0405], ["Zr", 0.2229, 0.4487, 0.9229], ["O", 0.0334, 0.7284, 0.8984], ["Ti", 0.2402, 0.0102, 0.6702], ["Zr", 0.7498, 0.3343, 0.9671], ["O", 0.0961, 0.5341, 0.4389], ["O", 0.9557, 0.1156, 0.7751], ["Zr", 0.0005, 0.7509, 0.7142], ["O", 0.4303, 0.1231, 0.2944], ["N", 0.6526, 0.8874, 0.7181], ["O", 0.4813, 0.622, 0.742], ["O", 0.3742, 0.9044, 0.6526], ["Zr", 0.9147, 0.0616, 0.5923], ["O", 0.6623, 0.4461, 0.6104], ["N", 0.9342, 0.2807, 0.9426], ["Ti", 0.6632, 0.0974, 0.4603], ["O", 0.8527, 0.4483, 0.089], ["Zr", 0.2136, 0.1611, 0.1543], ["O", 0.6904, 0.0947, 0.2951], ["O", 0.5701, 0.2447, 0.4787], ["O", 0.4343, 0.3982, 0.6001], ["O", 0.7972, 0.9409, 0.4755], ["O", 0.5141, 0.1786, 0.7194], ["Zr", 0.5769, 0.1556, 0.1503], ["Ti", 0.9594, 0.6617, 0.375], ["Zr", 0.9456, 0.0816, 0.9595], ["Ti", 0.4347, 0.1418, 0.8885], ["O", 0.5284, 0.5474, 0.4157], ["Ti", 0.8354, 0.4436, 0.273], ["N", 0.3431, 0.7565, 0.8919], ["O", 0.1082, 0.0302, 0.5665], ["O", 0.0245, 0.1703, 0.1231], ["O", 0.9568, 0.0944, 0.4003], ["O", 0.7634, 0.1875, 0.0883], ["O", 0.115, 0.0123, 0.9732], ["Ti", 0.4811, 0.3871, 0.0024], ["O", 0.887, 0.986, 0.1929], ["Zr", 0.9643, 0.3061, 0.7566], ["N", 0.7456, 0.1534, 0.6034], ["N", 0.5775, 0.7519, 0.9974]]}, "structure_after_r2scan": {"lattice_angstrom": [[11.063, -0.05, -0.091], [-0.05, 11.078, 0.257], [-0.091, 0.257, 11.065]], "sites_fractional": [["O", 0.3128, 0.8321, 0.3377], ["O", 0.8191, 0.9532, 0.94], ["O", 0.1608, 0.3489, 0.7663], ["O", 0.1341, 0.9924, 0.2429], ["N", 0.9939, 0.519, 0.6872], ["O", 0.2885, 0.9178, 0.0843], ["Zr", 0.1715, 0.8433, 0.9545], ["Zr", 0.1942, 0.4305, 0.3507], ["Zr", 0.4562, 0.9061, 0.0039], ["O", 0.3915, 0.6743, 0.5365], ["Ti", 0.8659, 0.8772, 0.3492], ["O", 0.5274, 0.782, 0.2956], ["N", 0.7811, 0.7497, 0.3132], ["Zr", 0.9741, 0.6307, 0.0646], ["Zr", 0.3162, 0.7375, 0.7014], ["O", 0.5442, 0.9743, 0.1577], ["Ti", 0.537, 0.9989, 0.693], ["O", 0.6311, 0.4871, 0.9493], ["O", 0.8282, 0.3047, 0.315], ["O", 0.1517, 0.7008, 0.6164], ["Ti", 0.4059, 0.6673, 0.3579], ["Ti", 0.1584, 0.8396, 0.2594], ["Ti", 0.7496, 0.8033, 0.6166], ["O", 0.0286, 0.8052, 0.3613], ["N", 0.5444, 0.3248, 0.1534], ["N", 0.2088, 0.292, 0.0514], ["Ti", 0.5988, 0.2817, 0.5961], ["O", 0.6618, 0.6642, 0.5738], ["O", 0.2733, 0.5943, 0.3028], ["N", 0.5203, 0.0063, 0.8592], ["Ti", 0.1428, 0.5234, 0.6272], ["O", 0.2543, 0.5601, 0.7599], ["O", 0.9055, 0.9018, 0.6782], ["O", 0.2865, 0.1215, 0.7972], ["Zr", 0.661, 0.6911, 0.187], ["N", 0.8112, 0.6964, 0.7595], ["Ti", 0.4687, 0.6517, 0.9165], ["N", 0.2837, 0.1495, 0.5584], ["O", 0.169, 0.8687, 0.7624], ["Ti", 0.5193, 0.5619, 0.5896], ["N", 0.499, 0.0144, 0.44], ["O", 0.4861, 0.5865, 0.204], ["O", 0.1841, 0.2281, 0.3559], ["Zr", 0.8071, 0.5459, 0.64], ["Zr", 0.3155, 0.2935, 0.6801], ["Ti", 0.4497, 0.9354, 0.302], ["Ti", 0.0548, 0.3389, 0.0834], ["O", 0.2023, 0.376, 0.5385], ["O", 0.0927, 0.5031, 0.0041], ["O", 0.9008, 0.7149, 0.5476], ["Zr", 0.7389, 0.8037, 0.8959], ["O", 0.0485, 0.3935, 0.2463], ["Ti", 0.1093, 0.1829, 0.5014], ["Zr", 0.3721, 0.1893, 0.3927], ["O", 0.6006, 0.2424, 0.9401], ["O", 0.4056, 0.12, 0.0271], ["O", 0.3716, 0.3674, 0.3261], ["O", 0.3907, 0.3295, 0.8613], ["N", 0.3904, 0.5191, 0.9941], ["O", 0.8555, 0.5121, 0.4416], ["O", 0.6945, 0.5132, 0.2465], ["O", 0.9863, 0.2526, 0.5862], ["Zr", 0.8919, 0.1467, 0.2592], ["Ti", 0.5258, 0.4458, 0.2741], ["O", 0.807, 0.4026, 0.7856], ["O", 0.9584, 0.6027, 0.2465], ["O", 0.1052, 0.7604, 0.1182], ["O", 0.8056, 0.7023, 0.0496], ["Zr", 0.2415, 0.4414, 0.9196], ["O", 0.0264, 0.7319, 0.9026], ["Ti", 0.2426, 0.0217, 0.6806], ["Zr", 0.7778, 0.3588, 0.966], ["O", 0.0981, 0.5549, 0.4516], ["O", 0.9154, 0.1351, 0.7806], ["Zr", 0.0037, 0.7514, 0.7161], ["O", 0.3552, 0.0836, 0.2531], ["N", 0.6508, 0.8824, 0.7149], ["O", 0.4835, 0.6392, 0.7487], ["O", 0.3814, 0.9197, 0.661], ["Zr", 0.8898, 0.0713, 0.6084], ["O", 0.6613, 0.4355, 0.6039], ["N", 0.9562, 0.2909, 0.941], ["Ti", 0.6505, 0.085, 0.4423], ["O", 0.8689, 0.4563, 0.0894], ["Zr", 0.2168, 0.1032, 0.1101], ["O", 0.6955, 0.1209, 0.286], ["O", 0.5523, 0.251, 0.4408], ["O", 0.4428, 0.4079, 0.6192], ["O", 0.7712, 0.9498, 0.4812], ["O", 0.4919, 0.1866, 0.6963], ["Zr", 0.604, 0.1543, 0.1224], ["Ti", 0.9628, 0.6414, 0.4103], ["Zr", 0.93, 0.0936, 0.9643], ["Ti", 0.4577, 0.163, 0.8773], ["O", 0.5123, 0.5391, 0.4223], ["Ti", 0.8515, 0.4569, 0.2776], ["N", 0.3461, 0.7721, 0.9024], ["O", 0.0892, 0.0431, 0.6085], ["O", 0.0226, 0.1672, 0.1336], ["O", 0.9618, 0.0991, 0.4245], ["O", 0.7845, 0.1841, 0.0706], ["O", 0.1017, 0.017, 0.9741], ["Ti", 0.5048, 0.3949, 0.9923], ["O", 0.8675, 0.9748, 0.2149], ["Zr", 0.9738, 0.3236, 0.7593], ["N", 0.7038, 0.1455, 0.5977], ["N", 0.5781, 0.7606, 0.0008]]}, "run_times": ["r²SCAN and HSE06 on the channel's crystal in our DFT code (4 atoms): 11 s on 16 vCPUs (Intel Xeon).", "melt, quench and vibrations of the glass with PET-MAD, 6 runs (107 atoms): 2,692 to 2,924 s each on 4 vCPUs (AMD EPYC).", "r²SCAN relaxation of the glass in our DFT code, 6 runs (107 atoms): 212 to 533 s each on 16 vCPUs (AMD EPYC, Intel Xeon).", "levels of the glass in our DFT code, once with HSE06 and twice with dielectric-dependent PBE0, 6 runs (107 atoms): 325 to 610 s each on 16 vCPUs (AMD EPYC, Intel Xeon).", "melt and quench of the insulator on the channel with PET-MAD, 10 runs (289 atoms): 1,182 to 1,718 s each on 16 vCPUs (AMD EPYC).", "r²SCAN relaxation of the stack in our DFT code, 10 runs (379 atoms): 376 to 1,100 s each on 16 vCPUs (AMD EPYC, Intel Xeon)."]}